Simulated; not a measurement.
{"step": "TaBr5* → TaBr4* + Br*", "covered_by": "H*, 24 in the cell, or 17.2 a nm²", "face": "Al₃Ta(110)", "about": "Part of a network of reactions for the thermal atomic layer deposition of Al3Ta on itself. The slab was cut from the crystal at rev-vdW-DF2's lattice (a = 3.846, c = 8.550 Å), and is 8.1 Å thick, with its lowest 57% of atoms held and Al outermost. In rev-vdW-DF2 it had the lowest surface energy of 23 endings of 9 low-index faces that aren't polar, each in its smallest cell, at chemical potentials midway between those of the film's equilibria with its two neighbouring solids. In rev-vdW-DF2's tests of this slab with Cl, CO and an adatom, a finer k-mesh than the energies' moved an energy of adsorption by up to 0.01 eV (0.7%), a wider cell (where the site was the same) by 0.01 eV (0.6%), and more held layers by 0.04 eV (2.3%), where the percentages are of those energies' mean size.", "method": "Plane-wave PAW DFT in our DFT code. rev-vdW-DF2 made the structures and vibrations, from starts that learned potentials proposed, and r²SCAN+rVV10, optB88-vdW and RPBE are single points on those structures. optB88-vdW is close kin to rev-vdW-DF2, so their agreement shows little. RPBE has no dispersion, so it binds large fragments too weakly, to the slab and to each other. A star marks what is adsorbed. Energies are electronic, with no zero-point energy unless they say so. PET-MAD ran with D3 dispersion. The slab is Al66Ta18, with its lowest 48 atoms held, in a cell of 1.40 nm² by 27.5 Å, with a dipole correction. Its k-mesh is 2×2 shifted for structures and 3×3 for energies, which are extrapolated from a Gaussian smearing of 0.2 eV. Each energy had a search for lower electronic states. rev-vdW-DF2's also tested for a magnet, and the other methods have spin only where it found one. In a bond or a structure the slab's atoms are marked (s) and the layer's (l), and z is from the slab's highest atom under the layer alone. Atoms count as bonded within 1.22 times the sum of their covalent radii plus 0.1 Å, and hollows of different stacking aren't told apart. Wavenumbers are with the slab held still, so by the reduced mass the stretch of a bond to one of its atoms is too low, by up to about half where that atom is much the lighter. The layer is held still too, so the stretch of a heavy atom's bond to one of its light atoms can be several times too low. The layer's copies are spectators, and whatever the equation names is added to them. Every structure has that same count, which stay whole on the slab but are arranged anew, and its energy is taken against the layer alone, as its own search arranged it, which needn't be the lowest way. What is added can squeeze the spectators into the rest of a small cell, which can cost more than on a wide face at this coverage. Only a metal atom that is added, bare or in a complex, may bond to spectators, and not if one of its ligands is their like. Any other bond to one counts as another species, and so as another step. Whether such a layer would form, or last at a process's temperature, isn't tested here. Each reactant and product is at its lowest found, in a cell of its own with the whole layer. But TaBr5* was sought by landing the free molecule, so a lower form may lie behind a barrier. A path may pass through such a form, and the values still count from the given one.", "the_layer_alone_in_rev-vdW-DF2": {"copies_by_their_bonds": {"H to 2 Al": 11, "H to 1 Al and 1 Ta": 6, "H to 1 Al": 3, "H to 2 Al and 1 Ta": 2, "H to 1 Ta": 2}, "copies_under_a_slab_atom": 1, "it_rebuilds_the_face": "It moves atoms of the slab by up to about 1.6 Å."}, "search": "The learned potential PET-MAD began 18 scans and 40 guesses with the bonds half made, tried tops in 96 further arrangements of the spectators, and refined the lowest. DFT tried 2 of its lowest paths, and a lower one may exist. Moves between sites, of the spectators too, are taken to be faster than the step.", "known_errors": ["Against 15 barriers of small molecules on Ru, Rh, Ir and NiAl, derived from measurements (three are those of functionals that match molecular beams, one of them RPBE), the mean absolute error was 0.41 eV (46% of the mean size) in rev-vdW-DF2, 0.50 (55%) in r²SCAN+rVV10, 0.35 (39%) in optB88-vdW and 0.16 (18%) in RPBE. On average rev-vdW-DF2 put the 7 from the gas 0.56 eV (77%) too low, the 5 splittings on the surface 0.29 eV (31%) too low and the 3 recombinations 0.28 eV (22%) too high. In rev-vdW-DF2, 29 differences between them of over 0.2 eV (0.87 on average) were 58% off, and 86% had the right sign. So rev-vdW-DF2 missed our pass mark (0.2 eV and 25%, with differences under 50% off and 85% right in sign). RPBE met it. Trends between faces are barely tested. No measured case had a halogen, a precursor or a large ligand, or was on Mo or a silicide.", "In all 26 whole reactions that were checked against tabulated enthalpies (of metal halides, carbonyls and RuO₄), all four methods put the way from the gaseous precursor to the film too far uphill, by a mean 1.6 to 1.9 eV a molecule (47% to 57% of the mean size). Their spread doesn't show this error, and how it's shared among the steps is unknown.", "That check is of clean faces. Among spectators only two values were checked, water's binding among O on Ru and CO's barrier to burning among O on Rh (with 0.44 of a layer, against the measured 0.5), and the mean absolute error was 0.18 eV (20% of the mean size) in rev-vdW-DF2, 0.33 (37%) in r²SCAN+rVV10, 0.18 (21%) in optB88-vdW and 0.27 (30%) in RPBE. These are too few for a pass.", "A lower arrangement may exist. A fragment that is no step's reactant has seldom had such a start.", "Of 161 random states and tops on covered faces, a search twice as long from another seed found one lower by over 0.1 eV for 29 (18%), by 1.12 eV at most, and only a higher one for 25. It found one for 1 of the 2 that had none.", "In 14 random cases with no spin in the narrower cells, VASP's r²SCAN+rVV10 gave the saddles' heights over their two ends within 0.008 eV of this program's on average (1.0% of their mean size), and 0.04 eV at worst."], "outcome": "The top is a saddle that was converged on DFT's forces, with a negative curvature along its mode. DFT relaxations from its two sides gave the structures before and after it. Those could stop at 0.05 eV/Å, so either may be a shelf and no true minimum. The saddle's mode hardly changes the reacting Ta–Br distance, so it's mainly another motion, such as a turn, a slide or an approach to the slab.", "top_above_the_reactants_eV": {"covered": {"rev-vdW-DF2": 0.22, "r²SCAN+rVV10": 0.16, "optB88-vdW": 0.31, "RPBE": 0.05, "range": "0.26 eV, 141% of their mean size (0.15 eV without RPBE)"}, "clean": {"rev-vdW-DF2": 0.13, "r²SCAN+rVV10": 0.24, "optB88-vdW": 0.16, "RPBE": 0.19}}, "top_above_the_free_molecule_eV": {"covered": {"rev-vdW-DF2": -1.15, "r²SCAN+rVV10": -1.33, "optB88-vdW": -1.19, "RPBE": 0.26, "range": "1.59 eV, 162% of their mean size (0.18 eV without RPBE)", "signs": "differ, but only by RPBE's"}, "clean": {"rev-vdW-DF2": -2.23, "r²SCAN+rVV10": -2.4, "optB88-vdW": -2.21, "RPBE": -0.73}}, "rise_of_the_top_from_the_clean_face_eV": {"rev-vdW-DF2": 1.07, "r²SCAN+rVV10": 1.07, "optB88-vdW": 1.01, "RPBE": 0.99, "range": "0.08 eV, 8% of their mean size (0.06 eV without RPBE)", "signs": "agree"}, "rates": {"about": "By transition-state theory, at kT/h over the highest in free energy of the top and the two sides, with no tunnelling, diffusion or count of equivalent paths. Where two fragments meet, a constant is per site, and is to be multiplied by both coverages. The adsorbate's atoms vibrate harmonically on a rigid slab, with imaginary modes and those under 50 cm⁻¹ raised to that, which understates the entropy of what is loosely bound. They leave out the layer's own vibrations and the entropy of its arrangements. The products apart have no energy here, so no rise to them is counted.", "°C": [200, 300, 400], "forward": {"rev-vdW-DF2_zero_point_change_to_the_top_eV": 0.0, "rev-vdW-DF2_prefactor_over_the_top_at_300_°C_per_s": "2.1e+12", "log10_rate_constant_per_s": {"rev-vdW-DF2": [10.0, 10.4, 10.7], "r²SCAN+rVV10": [10.7, 11.0, 11.2], "optB88-vdW": [9.0, 9.6, 10.0], "RPBE": [11.8, 11.9, 12.0], "range": [2.8, 2.3, 2.0], "range_without_RPBE": [1.7, 1.4, 1.2]}}, "from_the_gas": {"about": "Of an ideal gas that is trapped at every collision, and then either leaves or takes this step, on 15 sites a nm². It assumes a free way to where the path begins, which may be a ready hole in the layer, so the real chance may be orders of magnitude lower.", "collisions_per_site_and_s_at_10_Pa": [3400.0, 3000.0, 2800.0], "log10_chance_per_collision_if_the_way_in_is_free": {"rev-vdW-DF2": [0.0, 0.0, 0.0], "r²SCAN+rVV10": [0.0, 0.0, 0.0], "optB88-vdW": [0.0, 0.0, 0.0], "RPBE": [-8.8, -8.1, -7.6], "range": [8.8, 8.1, 7.6], "range_without_RPBE": [0.0, 0.0, 0.0]}}}, "in_rev-vdW-DF2": {"apart": {"TaBr5*": "Ta to 2 Al; Br to 1 Al; Ta to a spectator's H"}, "along_the_path": {"before": {"eV_against_the_top_on_the_structures_mesh": -0.07, "parting_Ta1–Br6_Å": 2.69, "bonded": "Br to 1 Al; Ta to a spectator's H"}, "top": {"eV_against_the_top_on_the_structures_mesh": 0.0, "parting_Ta1–Br6_Å": 2.83, "bonded": "Br to 1 Al; Ta to a spectator's H"}, "after": {"eV_against_the_top_on_the_structures_mesh": -0.25, "parting_Ta1–Br6_Å": 3.62, "bonded": "Br to 1 Al; Ta to a spectator's H (×2)"}}, "at_the_top": {"bonds_to_the_slab_Å": {"Br6–Al(s)": [2.57]}, "own_bonds_Å": {"Ta1–Br2": 2.48, "Ta1–Br3": 2.49, "Ta1–Br4": 2.46, "Ta1–Br5": 2.44, "Ta1–Br6": 2.83}, "bader_charge_e": -0.38, "bader_charges_e": {"Ta1": 2.07, "Br2": -0.47, "Br3": -0.48, "Br4": -0.45, "Br5": -0.41, "Br6": -0.63}, "work_function_eV": {"the_layer_alone": 4.42, "with_it": 4.66}, "wavenumbers_cm-1": "15 18 27 45 51 67 74 76 79 93 103 123 131 138 201 233 238 250", "to_the_nearest_spectators_Å": ["Ta1–H(l) 1.83", "Br6–H(l) 2.77", "Ta1–H(l) 2.77"], "structure_Å": "Ta1 0.00 0.00 2.53; Br2 -0.73 2.35 2.21; Br3 0.74 -2.33 2.05; Br4 2.21 0.67 3.36; Br5 -1.04 -0.43 4.70; Br6 -2.61 -0.70 1.66; Al(s) -2.91 -0.03 -0.80; H(l) -0.35 -0.09 0.73; H(l) -4.48 0.55 0.05; H(l) 1.54 0.63 0.31"}}, "notes": ["The two faces' tops are bound in unlike ways, so their difference includes a change of path.", "In RPBE the reactant lies above the free molecule at this structure, so barriers and rates from that state mean little there."], "doubts": ["The barrier to getting through the layer from the gas has no estimate here, and may be what limits this step.", "Some of these results are doubtful; see the notes after them."], "notes_on_the_results": {"doubts": ["TaBr5*, with the layer, moves an atom of the slab by about 1.43 Å, so it doesn't simply lie on the face as that was cut.", "On PET-MAD 37 of 112 starts of TaBr5* broke up, so it may split where it reaches the slab, as most of those starts put it in a ready hole in the layer. Its state is only the lowest that stayed whole.", "On a rigid slab the saddle has no imaginary mode, so its lowest one is left out of the rates.", "The top, with the layer, moves an atom of the slab by about 1.76 Å, so it doesn't simply lie on the face as that was cut.", "The clean face's top had the program's warning on its electronic state: unconfirmed state."]}, "run_times": ["a search for a fragment's layers with the learned potential PET-MAD (117 atoms): 1,854 s on 16 vCPUs (AMD EPYC).", "anneals by molecular dynamics, and relaxations with a learned potential, and not DFT (108 atoms): 93 s on one shared H100.", "relaxations with a learned potential, and not DFT (108 atoms): 1 s on one shared H100.", "rev-vdW-DF2 relaxation of a slab in our DFT code, 5 runs (108 atoms): 49 to 196 s each on 16 vCPUs (AMD EPYC, Intel Xeon).", "rev-vdW-DF2 single point on a slab in our DFT code, with a search for lower electronic states, 4 runs (108 to 114 atoms): 101 to 546 s each on 16 vCPUs (AMD EPYC, Intel Xeon).", "a search for a fragment's poses with the learned potential PET-MAD (90 atoms): 463 s on 16 vCPUs (AMD EPYC).", "a search for a step's saddles with the learned potential PET-MAD, 2 runs (90 to 114 atoms): 709 to 2,298 s each on 16 vCPUs (AMD EPYC).", "a search for a fragment's poses among spectators with the learned potential PET-MAD (114 atoms): 1,862 s on 16 vCPUs (AMD EPYC).", "rev-vdW-DF2 search for a saddle and its ends in our DFT code, with the learned potential PET-MAD choosing the steps (114 atoms): 1,504 s on 16 vCPUs (Intel Xeon).", "r²SCAN+rVV10 single point on a slab in our DFT code, with a search for lower electronic states, 2 runs (108 to 114 atoms): 228 to 330 s each on 16 vCPUs (Intel Xeon).", "optB88-vdW single point on a slab in our DFT code, with a search for lower electronic states, 2 runs (108 to 114 atoms): 80 to 209 s each on 16 vCPUs (Intel Xeon).", "RPBE single point on a slab in our DFT code, with a search for lower electronic states, 2 runs (108 to 114 atoms): 35 to 82 s each on 16 vCPUs (AMD EPYC, Intel Xeon).", "rev-vdW-DF2 force constants of an adsorbate by finite differences in our DFT code (114 atoms): 1,040 s on 16 vCPUs (Intel Xeon)."]}